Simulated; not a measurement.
{"formula": "Sr4Au3Bi", "space_group": "I4/mmm", "property": "electric field gradients and quadrupole couplings", "method": {"name": "r²SCAN", "program": "dft", "known_error": "These runs use's own PAW data, which differ from the ground state's."}, "notes": ["Spin–orbit coupling is left out, which can move the gradients at and beside Au and Bi. In our tests it moved some heavy elements' by next to nothing, and Bi's in Bi₂Se₃ by over half."], "values": {"sites": {"Sr": {"Vzz_1e21_V_per_m2": 1.81, "asymmetry": 0.05, "isotope": "87Sr", "quadrupole_coupling_size_MHz": 13.3, "highest_NQR_line_MHz": 2.22}, "Au1": {"Vzz_1e21_V_per_m2": null}, "Au2": {"Vzz_1e21_V_per_m2": 9.63, "asymmetry": 0.0, "isotope": "197Au", "quadrupole_coupling_size_MHz": 127, "highest_NQR_line_MHz": 63.7}, "Bi": {"Vzz_1e21_V_per_m2": 8.5, "asymmetry": 0.0, "Vzz_axis": "along c", "isotope": "209Bi", "quadrupole_coupling_size_MHz": 86.7, "highest_NQR_line_MHz": 14.5}}}, "structure": {"cell": {"a": 5.538, "c": 15.486}, "sites": [["Sr", "8g", 0, 0.5, 0.129], ["Au", "2a", 0, 0, 0], ["Au", "4e", 0, 0, 0.2452], ["Bi", "2b", 0, 0, 0.5]], "relaxed_in": "r²SCAN", "starting_structure": "a calculated one from the Alexandria database"}, "ground_state": {"method": "r²SCAN", "program": "dft", "energy_above_hull_meV_per_atom": 80, "magnetic_order": "none"}, "notes_on_the_results": {"notes": ["The gradients are for atoms at rest. Vzz is the tensor's principal value of largest size. A coupling is the size of eQVzz/h, for the isotope's tabulated quadrupole moment Q (Stone, IAEA, INDC(NDS)-0833, 2021, and for Bi arXiv:2503.19488). A site's number counts its element's sites in the structure's order.", "In 10²¹ V/m², Vzz comes out as +0.3 (asymmetry 0.00) at Au1. That isn't given as a value, since it changes much with the k-points.", "By Löwdin's projections in the DFT code, Bi's p orbital along the axis of Vzz holds 1.26 electrons, and the two across it 1.31 each on average. These counts move charge from anions to cations, so they compare only between sites with like neighbours, and to about 0.03 electron. In our tests an imbalance of under 0.2 electron followed the gradient poorly.", "The gradient at Au2 is less sure than the known error says. Those of linear gold(I) were 11 to 38% too small, and those of square-planar gold(III) up to 1.9 mm/s off, most of all where the measured one is near zero.", "At Sr and Au2, a coarser mesh of k-points may change the gradient by up to a quarter, or by 0.04 × 10²¹ V/m² where it is small."]}, "run_times": {"this_property": ["r²SCAN single point with electric field gradients (8 atoms, 1,728 k-points): 1.8 min on 4 vCPUs (Intel Xeon).", "r²SCAN single point with electric field gradients on a coarser k-mesh as a check (8 atoms, 864 k-points): 29 s on 4 vCPUs (Intel Xeon).", "r²SCAN single point (8 atoms, 392 k-points): 21 s on 4 vCPUs (AMD EPYC).", "Together these used 10 vCPU-minutes."]}}